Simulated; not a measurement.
{"property": "migration barrier of a dopant or an impurity", "host": "BAs", "host_structure": "zinc-blende", "guest": "Ag", "defect": "interstitial Ag", "charge": 1, "unpaired_electrons": 0, "choice_of_charge": "A rough first look in r²SCAN tried the charges +2, +1 and 0, and set aside +2 and 0, for which it had no lowest form that held its carriers. This one was taken as the only one left. It needn't be the stable one at a given Fermi level.", "definition": "The highest point of the lowest path that was found on which the guest can travel without end in at least one direction, counted from the defect's lowest form (a form is a relaxed local minimum), at a fixed charge and spin. As for diffusion in equilibrium, the path needn't pass through that form, though a guest that starts there has to get out of it first. The guest may take a host atom's site while that atom stays beside it (within 3.3 Å for the lowest form, unless the path has a lower one, and about 4.7 Å on the way, or 0.3 Å more in the larger cell). It leaves out the energy to form the defect, and any trapping at others.", "method": "Plane-wave PAW DFT in our DFT code, on the host's r²SCAN lattice, with the supercell fixed and all atoms free. Forms were relaxed from many starts and joined by climbing-image elastic bands, in r²SCAN at 420 eV, in 64 sites with 2×2×2 k-points. The search then went on from its low forms and hops in 216 sites with one mean-value k-point. In all it took 36 relaxations and 11 bands in r²SCAN. r²SCAN's barrier is from single points on the deciding structures, at 520 eV with 2×2×2 k-points. HSE06's adds to each of those the change from r²SCAN to HSE06 in the 64-site cell, where both relaxed the forms and the bands. HSE06 had no search of its own. The barrier has no spin polarisation. Single points at 420 eV, with the searches' k-points, then tested the lowest form and the highest saddle against r²SCAN's triplet and, if that lay under 2.5 eV above, against a start with opposite spins. Warnings about magnetism can come from those. A charged cell has a uniform background, and no correction, which would nearly cancel in a barrier. There is no zero-point, thermal, spin–orbit or added dispersion term.", "known_errors": "Against measured barriers of interstitials, r²SCAN missed 13 in covalent semiconductors, mostly silicon, by 0.11 eV on average (at worst 0.75 too low); 5 of H, Li and He in TiO₂, SnO₂ and In₂O₃ by 0.42 eV on average (at worst 1.15 too low); and 10 loosely measured ones, most in nitrides, by 0.43 eV on average (at worst 1.15 too low). HSE06 did about as well. None was of a halogen or in HfO₂, ZrO₂ or Al₂O₃, and a measured barrier can include trapping or be along a harder direction. The search can miss a lower form or path. A second one, with other random starts and twice the effort, moved 3 of 97 barriers by over 0.1 eV. VASP, on the same structures, came within 0.02 eV of 18 r²SCAN barriers of closed-shell defects in hosts with a gap, on average, and 0.11 at worst.", "migration_barrier_eV": {"r2SCAN": 1.15, "HSE06": 1.19}, "r2SCAN_barrier_is_for_travel": "in all three dimensions", "directions": {"about": "These are r²SCAN's as relaxed, and those by extent count from form A. Directions and planes are in the conventional cell, and stand for their equivalents, which together may span more dimensions than one path does. All but the lowest had a lighter search, and so are upper bounds.", "r2SCAN_barriers_by_extent_of_travel_eV": {"in all three dimensions": 1.14}}, "path": {"about": "Structures and energies here are r²SCAN's as relaxed, before the final single points, and energies count from form A. A letter stands for all of a form's copies by symmetry, and a hop may be taken either way. Up to five of the lowest forms are listed, with those on the path. Other atoms than those named may lie well off their sites.", "forms": {"A": {"r2SCAN_energy_eV": 0.0, "is": "Ag between the sites. Nearest to the guest are 4 B at 2.21 to 2.22 Å and 6 As at 2.54 to 2.55 Å."}, "B": {"r2SCAN_energy_eV": 1.13, "is": "Ag between the sites. Nearest to the guest are 4 As at 2.32 to 2.33 Å and 6 B at 2.46 to 2.51 Å."}}, "hops": [{"hop": 1, "between": ["A", "B"], "largest_moves": "Ag by 2.0 Å", "r2SCAN_energies_along_it_eV": [0.0, 0.28, 0.98, 1.14, 1.14], "is_the_highest": true}], "a_sequence_of_hops_that_repeats": [1, 1], "at_the_highest_saddle": "Nearest to the guest are 4 As at 2.30 to 2.44 Å, 3 B at 2.36 to 2.37 Å and 3 B at 2.62 to 2.63 Å."}, "r2SCAN_as_relaxed_by_sites_in_the_supercell_eV": {"64": 1.19, "216": 1.14, "64, for the larger cell's form and saddle": 1.19}, "structures": {"about": "The cells are the host's r²SCAN ones. The atoms are those within 4.5 Å of the guest, in Å from it, as r²SCAN relaxed them. The saddle needn't lie beside the lowest form.", "space_group": "F-43m (216)", "conventional_cell_ang": [[4.784, 0.0, 0.0], [0.0, 4.784, 0.0], [0.0, 0.0, 4.784]], "supercell_ang": [[0.0, -14.351, 0.0], [-14.351, 0.0, 0.0], [0.0, 0.0, -14.351]], "lowest_form": ["Ag 0.00 0.00 0.00", "B -1.28 1.28 -1.28", "B -1.27 -1.28 1.28", "B 1.28 -1.28 -1.27", "B 1.28 1.27 1.28", "As -2.54 0.00 0.00", "As 0.00 0.00 -2.55", "As 0.00 2.55 0.00", "As 0.01 -2.55 0.01", "As 0.01 0.00 2.55", "As 2.55 0.00 0.01", "B -3.63 -1.23 -1.22", "B -1.22 -1.23 -3.63", "B -3.63 1.22 1.23", "B 1.23 1.22 -3.63", "B 1.23 3.63 -1.22", "B -1.22 3.64 1.23", "B -1.22 -3.64 -1.22", "B -1.22 1.22 3.64", "B 3.64 1.22 -1.22", "B 1.23 -3.64 1.23", "B 1.23 -1.23 3.64", "B 3.64 -1.23 1.23", "As -2.39 -2.40 -2.39", "As -2.39 2.40 2.40", "As 2.40 2.39 -2.39", "As 2.40 -2.40 2.40", "As -2.43 2.44 -2.44", "As -2.43 -2.44 2.44", "As 2.44 -2.44 -2.43", "As 2.44 2.43 2.44"], "highest_saddle": ["Ag 0.00 0.00 0.00", "As 1.55 -1.20 1.20", "As -1.21 -1.18 -1.56", "As -1.21 1.56 1.18", "B 0.15 0.16 2.35", "B 0.15 -2.35 -0.16", "B -2.36 0.17 -0.17", "As 1.40 1.42 -1.42", "B 2.61 0.13 -0.13", "B 0.11 2.63 -0.14", "B 0.11 0.13 -2.63", "As -1.07 -1.05 3.46", "As -1.07 -3.46 1.05", "As -3.47 -1.05 1.05", "B -2.25 -2.24 2.24", "As 1.35 1.36 3.47", "As 1.35 -3.47 -1.36", "As -3.49 1.37 -1.37", "As 3.75 1.35 1.06", "As 3.75 -1.06 -1.35", "As 1.34 3.76 1.06", "As 1.34 -1.06 -3.76", "As -1.08 3.76 -1.36", "As -1.08 1.36 -3.76", "B 2.53 2.54 2.25", "B 2.53 -2.25 -2.54", "B -2.26 2.55 -2.55", "B 2.65 -2.37 2.37", "B -2.38 2.66 2.36", "B -2.38 -2.36 -2.66", "B 2.58 2.59 -2.59"]}, "warnings_in_any_run_including_those_set_aside": {"cutoff_below_recommended": "The cutoff of 420 eV is below the recommended 500 eV.", "lost_moment": "An atom or the cell lost its initial magnetic moment.", "changed_spin": "The magnetic moment of an atom or the cell changed by 0.1 Bohr magnetons between two SCF runs.", "neb_end_point": "The last end point is roughly 0.002 eV above its minimum, with a residual force of 0.0309 eV/Å, so the barrier from this end point is underestimated.", "no_starting_moments": "The calculation may have missed a lower-energy magnetic state."}, "run_times": ["a first look at one charge, with several r²SCAN relaxations side by side, in our DFT code (65 atoms): 747 s on 16 vCPUs (AMD EPYC).", "a stretch of the search, which is many r²SCAN relaxations and elastic bands, in our DFT code, 2 runs (65 to 217 atoms): 1,519 to 2,459 s each on 16 vCPUs (AMD EPYC).", "r²SCAN single point, in our DFT code, 2 runs (65 atoms): 37 to 39 s each on 16 vCPUs (AMD EPYC).", "r²SCAN single point, at the higher cutoff and on the finer mesh, in our DFT code, 2 runs (217 atoms): 208 to 221 s each on 16 vCPUs (AMD EPYC).", "relaxations in r²SCAN and then in HSE06, in our DFT code (65 atoms): 109 s on 16 vCPUs (AMD EPYC).", "elastic bands in r²SCAN and then in HSE06, with their ends' relaxations, in our DFT code (65 atoms): 584 s on 16 vCPUs (AMD EPYC).", "HSE06 single point, in our DFT code (65 atoms): 93 s on 16 vCPUs (AMD EPYC).", "r²SCAN single points that test a closed shell against spin-polarised states, in our DFT code (217 atoms): 566 s on 16 vCPUs (AMD EPYC).", "r²SCAN and HSE06 single points that test a closed shell against spin-polarised states, in our DFT code, 2 runs (65 atoms): 626 to 646 s each on 16 vCPUs (AMD EPYC)."]}